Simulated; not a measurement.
{"material": "amorphous Si₇₃Y₁₁Al₁₀Mg₆ oxynitride with 20% N", "nominal_atomic_percent": {"Al": 3.75, "Mg": 2.25, "N": 12.5, "O": 50.02, "Si": 27.36, "Y": 4.12}, "how_its_cells_were_made": "The learned potential PET-MAD-S 1.6 cooled 6 melts of about 100 atoms (starting temperature 3700 to 4200 K) at 82 to 92 K/ps, with its pressure corrected to DFT's, to 45% of their starting temperature, and then to 300 K in a few ps. VASP, in r²SCAN+rVV10 without spin, then relaxed each glass's atoms and volume at 0 K. Springs kept the hot anions from pairing. So fast a quench leaves more disorder than a real glass has, and the composition may really crystallise or unmix.", "cells": 6, "density": {"method": "The volume that VASP's r²SCAN+rVV10 gave after the learned potential's quench.", "known_error": "It was 4% from the measured density (root mean square) in 45 oxide glasses and dense films.", "g_per_cm3": 3.02}, "thermal_conductivity": {"method": "Calculated by the harmonic theory of Allen and Feldman, in r²SCAN+rVV10 without spin, by our plane-wave PAW DFT code. That relaxed each cell's atoms again at its volume, to 0.003 eV/Å, and found its force constants by perturbation theory, at 500 eV and Γ. They were interpolated to 4×4×4 wavevectors, with the long-ranged forces of the Born charges. A mode's diffusivity sums its couplings to the others by the heat flux, and we gave that sum's delta function a Gaussian's standard deviation of 1.5 meV, which is four spacings of the lower half of the modes. The modes have Bose–Einstein statistics, and the structure is frozen at every temperature. Anharmonicity, the long free paths of sound waves, any electrons' heat and a film's interfaces are left out.", "known_error": "It usually reads low, and it failed its check on films. For about 55 bulk oxide glasses at room temperature, it gave a median 0.8 of the measured value, and 0.65 to 1.1 for eight in ten. About a quarter of those were measured as diffusivities, which we multiplied by our own heat capacities. For 19 oxide and nitride films the median was 0.8 too, but that range was 0.5 to 1.6, and it predicted the changes between one laboratory's films no better than assuming none. In–Zn and In–Ga–Zn oxides read 0.45 to 0.75, and no oxide of Hf or Zr could be checked. Other temperatures are nearly unchecked, and the cold values can be much lower still, as Si₃N₄'s was at 100 K.", "numerical_tests": "In tests on three to fourteen oxide cells each, other k-points, a higher cutoff or HSE06 moved the value at 300 K by under 2%. Twice the atoms moved Al₂O₃'s by 2%, and SiO₂'s by −1 ± 8%. VASP's force constants, with our own sum, agreed within 3% in two cells.", "at_300_k_w_per_m_k": 0.983, "its_standard_error_over_the_cells": 0.02, "by_cell_at_300_k_w_per_m_k": {"1": 0.898, "2": 0.971, "3": 1.02, "4": 1.01, "5": 0.983, "6": 1.02}, "thermal_diffusivity_at_300_k_mm2_per_s": 0.482, "by_temperature_w_per_m_k": {"100 K": 0.443, "150 K": 0.648, "200 K": 0.795, "250 K": 0.903, "300 K": 0.983, "400 K": 1.09, "500 K": 1.16, "600 K": 1.2}}, "minimum_thermal_conductivity": {"method": "Cahill and Pohl's formula, for comparison, with the speeds of sound from Voigt's averages of VASP's r²SCAN+rVV10 elastic constants. For those a learned potential proposed how the ions follow a strain.", "known_error": "For about 75 oxides and nitrides, the value at 300 K was a median 1.0 times the measured one, and 0.7 to 1.6 for eight in ten. Such cells' Young's moduli average about a fifth under the measured ones, so the speeds are probably a tenth low.", "longitudinal_and_transverse_speeds_km_per_s": [6.78, 3.84], "at_300_k_w_per_m_k": 1.2, "at_high_temperature_w_per_m_k": 1.5}, "thermodynamics": {"method": "Our harmonic sums over the same r²SCAN+rVV10 modes of our DFT code, at constant volume.", "known_error": "They weren't checked against measurements. They leave out anharmonicity, expansion, the glass transition and the configurational entropy.", "heat_capacity_j_per_g_k": {"100 K": 0.226, "150 K": 0.369, "200 K": 0.491, "250 K": 0.591, "300 K": 0.675, "400 K": 0.798, "500 K": 0.88, "600 K": 0.935}, "vibrational_entropy_at_300_k_j_per_k_and_mole_of_atoms": 13.9, "zero_point_energy_mev_per_atom": 98.8}, "vibrations": {"method": "Our sums over the same harmonic r²SCAN+rVV10 modes and Allen–Feldman diffusivities of our DFT code, with the cells pooled. A participation ratio is 1 where all atoms share a mode's energy equally.", "known_error": "They weren't checked against measurements. In four cells of various glasses, VASP's wavenumbers agreed within about 5 cm⁻¹ (root mean square). So small a cell describes the lowest band poorly, and overstates a localised mode's participation ratio.", "columns": ["per cent of the modes", "their mean diffusivity in mm²/s", "per cent of the conductivity at 300 K", "their mean participation ratio at Γ", "per cent of the infrared intensity at Γ, by the Born charges of every cell"], "by_wavenumber_per_cm": {"0 to 100": [4.2, 0.927, 13.1, 0.25, 0.4], "100 to 200": [12.2, 0.658, 26.0, 0.4, 1.4], "200 to 300": [13.2, 0.546, 21.7, 0.45, 2.6], "300 to 400": [13.5, 0.461, 16.7, 0.47, 5.6], "400 to 500": [11.8, 0.377, 10.4, 0.44, 10.6], "500 to 600": [8.0, 0.296, 4.7, 0.38, 5.8], "600 to 700": [6.3, 0.267, 2.7, 0.31, 5.6], "700 to 800": [6.7, 0.214, 1.8, 0.26, 7.7], "800 to 900": [5.4, 0.144, 0.8, 0.18, 12.6], "900 to 1000": [6.4, 0.171, 0.8, 0.16, 19.0], "1000 to 1100": [6.6, 0.209, 0.8, 0.17, 17.3], "1100 to 1200": [4.7, 0.248, 0.5, 0.12, 9.6], "1200 to 1300": [0.9, 0.188, 0.1, 0.06, 1.8]}}, "dielectric_response": {"method": "Perturbation theory in r²SCAN+rVV10 by our DFT code, on a shifted 2×2×2 mesh, with the ions' part from the harmonic modes at Γ. One soft mode can dominate that part in a cell, so these are medians over every cell.", "known_error": "These weren't themselves checked against measurements. In 356 oxide cells both constants were a median 2% above those of a method in VASP, whose static constant erred by about 25% against measured oxides. That one was 1.6 to 1.8 times too high for five of nine films with much La or Zr, and only 0.4 to 0.6 of the four highest measured constants, those of Nb₂O₅, SrTa₂O₆, LaLuO₃ and a bismuth borate.", "electronic_dielectric_constant": 2.86, "static_dielectric_constant": 7.39, "mean_born_charges_e": {"Al": 2.77, "Mg": 2.08, "N": -2.15, "O": -1.83, "Si": 3.24, "Y": 3.61}}, "run_times": ["r²SCAN+rVV10 relaxation, perturbation theory with a field and Allen–Feldman sums in our DFT code, 6 runs (99 to 101 atoms): 356 to 464 s each on 16 vCPUs (AMD EPYC)."]}